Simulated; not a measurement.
{"formula": "La2MgMnO6", "space_group": "R-3", "property": "effective masses", "method": {"name": "r²SCAN+U without spin–orbit coupling or phonons, as the bare bands' conductivity masses, averaged over each edge's carriers at 300 K", "program": "The DFT code and BoltzTraP2 26.3.1"}, "notes": ["A carrier's mass is the harmonic mean over directions.", "The distance to the next band is the least at one k-point, among the states within 0.1 eV of the edge.", "The masses are averaged over magnetic domains.", "The moments are held in their order, which a real crystal may have lost at 300 K. Another order, even of nearly the same energy, can halve or double a heavy mass.", "These masses can depend strongly on the U, and with the same U two codes differed by a quarter in one of our tests. Real carriers in such a crystal may hop as small polarons, which are left out.", "The remaining notes are on the crystal's structure and ground state.", "In our tests on oxides, the gap in r²SCAN with a U missed measured ones by 0.5 eV on average, and was about as often too wide as too narrow.", "r²SCAN+U can choose the wrong magnetic order, or give one to a crystal that really has none."], "caution": "Some of these results are doubtful; see the notes after them.", "values": {"electron_mass_mₑ": 2.1, "electron_masses_by_direction_mₑ": {"in the ab plane": 2.2, "along c": 1.8}, "electron_density_of_states_mass_mₑ": 2.1, "effective_density_of_conduction_states_at_300_K_per_cm3": 7.5e+19, "distance_to_the_next_conduction_band_of_its_spin_eV": 0.24, "hole_mass_mₑ": 3.2, "hole_masses_by_direction_mₑ": {"in the ab plane": 4.8, "along c": 1.9}, "hole_density_of_states_mass_mₑ": 3.1, "effective_density_of_valence_states_at_300_K_per_cm3": 1.4e+20, "distance_to_the_next_valence_band_of_its_spin_eV": 0.05}, "structure": {"cell": {"a": 5.517, "c": 13.283}, "sites": [["La", "6c", 0, 0, 0.2505], ["Mg", "3a", 0, 0, 0], ["Mn", "3b", 0, 0, 0.5], ["O", "18f", 0.0138, 0.4483, 0.2479]], "relaxed_in": "r²SCAN+U (U = 1.7 eV on Mn)", "starting_structure": "a calculated one from the Materials Project"}, "ground_state": {"method": "r²SCAN+U", "program": "dft", "energy_above_hull_meV_per_atom": 0, "magnetic_order": "antiferromagnetic"}, "notes_on_the_results": {"notes": ["The magnetic cell is twice as large as the crystal's primitive cell. That folds the bands, so the next band can be the same one, brought from another wavevector."], "on_the_method": {"known_error": "We have no test on magnets or on bands as narrow as its holes', whose masses depend strongly on the functional and the U, and whose real carriers often hop as small polarons."}}, "run_times": {"this_property": ["r²SCAN+U single point with band energies, 5 runs (20 atoms, 200 k-points, spin-polarised): from 79 s to 2.4 min (both of those: bands at 320 k-points) on 16 vCPUs (AMD EPYC), summing to 9.8 min.", "BoltzTraP2, band interpolation and Boltzmann transport (20 atoms, 16 bands, 648 irreducible k-points): 11 s on 4 vCPUs (AMD EPYC).", "Together these used 2.6 vCPU-hours."]}}